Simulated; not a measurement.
{"formula": "Ba4BiAsO", "space_group": "I4mm", "property": "large polarons", "method": {"name": "r²SCAN+rVV10, by Fröhlich's model and Feynman's solution of it, from the band masses, the Born charges and the vibrations at Γ, with the response to a field in r²SCAN", "program": "dft", "known_error": "In our tests on six simple semiconductors and halides, the electrons' coupling lay within 20% of the value that follows from measurements in five (listed by Devreese, arXiv:cond-mat/0004497) and was half of it in CuCl (whose measured phonon we took from memory), and holes, edges of d or f bands and compounds of Pb, Bi or Po weren't tested."}, "notes": ["Spin–orbit coupling is left out. Where an edge is made of the levels of Bi or As, other than s levels, it can change that carrier's mass severalfold, and the other values change with the mass.", "Masses are in electron masses, at the polar phonons' energy from each band edge, and α is the Fröhlich coupling. The model leaves out short-range forces, which can trap a carrier whatever its α.", "Here k is in the reciprocal vectors of the cell that is given.", "The remaining notes are on the crystal's structure and ground state.", "The ground state's two gaps alone don't show whether spin–orbit coupling has inverted the bands.", "Without spin–orbit coupling, the gap in r²SCAN+rVV10 of a compound of Pb, Bi or Po can be far wider than the real one, as it is in PbTe and Bi₂Te₃.", "With spin–orbit coupling a gap in r²SCAN+rVV10 is usually too narrow, unless the bands are inverted, so it needn't be nearer the real one than the gap without."], "caution": "Some of these results are doubtful; see the notes after them.", "values": {"electron_frohlich_coupling": 1.16, "electron_polaron_binding_meV": 23, "electron_polaron_mass_m_e": 0.31, "hole_frohlich_coupling": 1.41, "hole_polaron_binding_meV": 28, "hole_polaron_mass_m_e": 0.48, "mean_longitudinal_polar_phonon_meV": 19}, "structure": {"cell": {"a": 5.169, "c": 18.385}, "sites": [["Ba", "2a", 0, 0, 0], ["Ba", "2a", 0, 0, 0.3566], ["Ba", "4b", 0, 0.5, 0.1608], ["Bi", "2a", 0, 0, 0.8048], ["As", "2a", 0, 0, 0.5341], ["O", "2a", 0, 0, 0.1395]], "relaxed_in": "r²SCAN+rVV10", "starting_structure": "a calculated one, made by putting other elements into a structure from the Materials Project or the Crystallography Open Database and relaxing it with the learned potential PET-OMat"}, "ground_state": {"method": "r²SCAN+rVV10", "program": "dft", "energy_above_hull_meV_per_atom": 0, "magnetic_order": "none"}, "notes_on_the_results": {"notes": ["ε∞ is 8.17 and ε₀ is 25.9, and 1/ε∞ − 1/ε₀, as a mean over directions, is 0.0825. The longitudinal polar modes that screen most lie between 12 and 36 meV.", "Electrons, at the zone-boundary point k = (0, 0, 1): the conductivity mass is 0.24, and α uses ⟨√m⟩² = 0.27. Summed over the polar modes, α is 1.16, and with a mean phonon of 19 meV the length √(ħ/2mω) is 26.9 Å. The polaron is bound by 22.9 meV, and its mass is 0.31. With the band's anisotropy, the coupling is taken to add to the polaron's mass as α = 1.36 would in a round band. By direction and band, the masses run from about 0.17 to 0.86 or more, so one mass stands for them only roughly.", "Holes, at the zone-boundary point k = (0, 0, 1): the conductivity mass is 0.35, and α uses ⟨√m⟩² = 0.40, over 2 bands. Summed over the polar modes, α is 1.41, and with a mean phonon of 19 meV the length √(ħ/2mω) is 22.1 Å. The polaron is bound by 27.9 meV, and its mass is 0.48. With the band's anisotropy, the coupling is taken to add to the polaron's mass as α = 1.75 would in a round band. By direction and band, the masses run from about 0.13 to 1.6 or more, so one mass stands for them only roughly.", "With so narrow a calculated gap, ε∞ and a light band's mass can be far off, and the polarons' values with them.", "Spin–orbit coupling may invert the bands, and these values, which leave it out, could then be far off."]}, "run_times": {"this_property": ["r²SCAN+rVV10 finite-difference Γ-point phonons with their ground state (7 atoms, 100 k-points): 31 s on 16 vCPUs (AMD EPYC 9R45).", "r²SCAN DFPT permittivity and Born charges with their ground state (7 atoms, 100 k-points, 600-point k-mesh for the density and further k-points of its own for the field's response): 81 s on 16 vCPUs (Intel Xeon Platinum 8175M).", "r²SCAN+rVV10 single point with band energies (7 atoms, 100 k-points, bands at 49 k-points): 32 s on 4 vCPUs (Intel Xeon).", "Together these used 32 vCPU-minutes."]}}